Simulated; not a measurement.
{"series": "SiI(CH3)3* → Si(CH3)3* + I*, on the clean faces of conductors", "what_changes": "the face", "about": "These values are gathered from the members' own records, and the series may have further members that aren't given here. A pair of members is compared in the methods that have both. The methods disagree on it if two put it in opposite orders, each by more than any stated margin, and it's otherwise too close to tell if one is within that margin. Signs are counted likewise. A percentage is null where the mean size is within the margin. Agreement between methods doesn't show that they're right.", "quantities": [{"quantity": "the reaction's energy, in eV", "methods_and_checks": ["Plane-wave PAW DFT. rev-vdW-DF2 made the structures and vibrations, from starts that learned potentials proposed, and r²SCAN+rVV10, optB88-vdW and RPBE are single points on those structures. optB88-vdW is close kin to rev-vdW-DF2, so their agreement shows little, and RPBE has no dispersion, so it binds large fragments too weakly. A star marks what is adsorbed. Each fragment is alone in its cell on a clean face, where a film that grows is crowded and rough. Energies are electronic, with no zero-point energy unless they say so. Against 9 binding energies of H, O and small molecules on Ru, Rh and Ir, derived from measurements, the mean absolute error was 0.33 eV (29% of the mean size) in rev-vdW-DF2, 0.49 (43%) in r²SCAN+rVV10, 0.33 (29%) in optB88-vdW and 0.29 (25%) in RPBE. In rev-vdW-DF2, all of them were too strong. RPBE's error is mostly that of NH₃ and two alkanes, which it binds too weakly or not at all. In rev-vdW-DF2, 7 differences between them of over 0.2 eV (0.61 on average) were 25% off, and 100% had the right sign. So rev-vdW-DF2 missed our pass mark (0.2 eV and 25%, with differences under 50% off and 85% right in sign). Trends between faces are barely tested. No measured case had a halogen, a precursor or a large ligand, or was on Mo or a compound."], "members": [{"member": "Cu(111)", "note": "SiI(CH3)3* is taken as it lands from the gas, with no full bond from its Si to the slab. A form with one may be much lower, and may be the one in which it lands on another face.", "rev-vdW-DF2": -0.65, "r²SCAN+rVV10": -0.95, "optB88-vdW": -0.58, "RPBE": -0.23}, {"member": "Mo(110)", "note": "SiI(CH3)3* is taken as it lands from the gas, with no full bond from its Si to the slab. A form with one may be much lower, and may be the one in which it lands on another face.", "rev-vdW-DF2": -1.82, "r²SCAN+rVV10": -2.03, "optB88-vdW": -1.68, "RPBE": -1.3}], "agreement": {"margin": 0.05, "all methods but RPBE": {"on_each_member's_sign": {"agree": 2, "disagree": 0}, "on_each_pair's_order": {"agree": 1, "disagree": 0}}, "all methods": {"on_each_member's_sign": {"agree": 2, "disagree": 0}, "on_each_pair's_order": {"agree": 1, "disagree": 0}}, "r²SCAN+rVV10 against rev-vdW-DF2": {"on_each_member's_sign": {"agree": 2, "disagree": 0}, "on_each_pair's_order": {"agree": 1, "disagree": 0}, "mean_difference": -0.255, "mean_absolute_difference_as_percent_of_the_mean_size": 20.6, "mean_absolute_difference_in_changes_between_members_as_percent_of_their_mean_size": 7.7}, "optB88-vdW against rev-vdW-DF2": {"on_each_member's_sign": {"agree": 2, "disagree": 0}, "on_each_pair's_order": {"agree": 1, "disagree": 0}, "mean_difference": 0.105, "mean_absolute_difference_as_percent_of_the_mean_size": 8.5, "mean_absolute_difference_in_changes_between_members_as_percent_of_their_mean_size": 6.0}, "RPBE against rev-vdW-DF2": {"on_each_member's_sign": {"agree": 2, "disagree": 0}, "on_each_pair's_order": {"agree": 1, "disagree": 0}, "mean_difference": 0.47, "mean_absolute_difference_as_percent_of_the_mean_size": 38.1, "mean_absolute_difference_in_changes_between_members_as_percent_of_their_mean_size": 8.5}}}, {"quantity": "the barrier, as the rise from the reactants to the highest of them, the top and the products, in eV", "methods_and_checks": ["Plane-wave PAW DFT. rev-vdW-DF2 made the structures and vibrations, from starts that learned potentials proposed, and r²SCAN+rVV10, optB88-vdW and RPBE are single points on those structures. optB88-vdW is close kin to rev-vdW-DF2, so their agreement shows little, and RPBE has no dispersion, so it binds large fragments too weakly. A star marks what is adsorbed. Each fragment is alone in its cell on a clean face, where a film that grows is crowded and rough. Energies are electronic, with no zero-point energy unless they say so. Against 15 barriers of small molecules on Ru, Rh, Ir and NiAl, derived from measurements (three are those of functionals that match molecular beams, one of them RPBE), the mean absolute error was 0.41 eV (46% of the mean size) in rev-vdW-DF2, 0.50 (55%) in r²SCAN+rVV10, 0.35 (39%) in optB88-vdW and 0.16 (18%) in RPBE. On average rev-vdW-DF2 put the 7 from the gas 0.56 eV (77%) too low, the 5 splittings on the surface 0.29 eV (31%) too low and the 3 recombinations 0.28 eV (22%) too high. In rev-vdW-DF2, 29 differences between them of over 0.2 eV (0.87 on average) were 58% off, and 86% had the right sign. So rev-vdW-DF2 missed our pass mark (0.2 eV and 25%, with differences under 50% off and 85% right in sign). RPBE met it. Trends between faces are barely tested. No measured case had a halogen, a precursor or a large ligand, or was on Mo or a silicide."], "members": [{"member": "Cu(111)", "note": "SiI(CH3)3* is taken as it lands from the gas, with no full bond from its Si to the slab. A form with one may be much lower, and may be the one in which it lands on another face.", "rev-vdW-DF2": 0.7, "r²SCAN+rVV10": 0.65, "optB88-vdW": 0.74, "RPBE": 1.0}, {"member": "Mo(110)", "note": "SiI(CH3)3* is taken as it lands from the gas, with no full bond from its Si to the slab. A form with one may be much lower, and may be the one in which it lands on another face.", "rev-vdW-DF2": 0.15, "r²SCAN+rVV10": 0.13, "optB88-vdW": 0.18, "RPBE": 0.3}], "agreement": {"margin": 0.05, "all methods but RPBE": {"on_each_member's_sign": {"agree": 2, "disagree": 0}, "on_each_pair's_order": {"agree": 1, "disagree": 0}}, "all methods": {"on_each_member's_sign": {"agree": 2, "disagree": 0}, "on_each_pair's_order": {"agree": 1, "disagree": 0}}, "r²SCAN+rVV10 against rev-vdW-DF2": {"on_each_member's_sign": {"agree": 2, "disagree": 0}, "on_each_pair's_order": {"agree": 1, "disagree": 0}, "mean_difference": -0.035, "mean_absolute_difference_as_percent_of_the_mean_size": 8.2, "mean_absolute_difference_in_changes_between_members_as_percent_of_their_mean_size": 5.5}, "optB88-vdW against rev-vdW-DF2": {"on_each_member's_sign": {"agree": 2, "disagree": 0}, "on_each_pair's_order": {"agree": 1, "disagree": 0}, "mean_difference": 0.035, "mean_absolute_difference_as_percent_of_the_mean_size": 8.2, "mean_absolute_difference_in_changes_between_members_as_percent_of_their_mean_size": 1.8}, "RPBE against rev-vdW-DF2": {"on_each_member's_sign": {"agree": 2, "disagree": 0}, "on_each_pair's_order": {"agree": 1, "disagree": 0}, "mean_difference": 0.225, "mean_absolute_difference_as_percent_of_the_mean_size": 52.9, "mean_absolute_difference_in_changes_between_members_as_percent_of_their_mean_size": 27.3}}}]}